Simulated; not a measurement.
{"formula": "Sr2YCu2CoO7", "space_group": "Ima2", "property": "band gap", "method": {"name": "HSE06, without phonons or spin–orbit coupling", "program": "dft", "known_error": "In our tests on 44 magnetic insulators of 3d metals, HSE06 missed the measured gap, mostly an edge of absorption, by 0.7 eV on average, and was usually too wide."}, "notes": ["HSE06's band edges were sought on its k-mesh, at points where the ground state's bands lie at or near their edges, and where its own levels pointed to a narrower gap. So a place that symmetry doesn't fix is usually taken from those bands, and is only rough.", "HSE06 can hold up moments and open a false gap in a compound that is really a metal, as many with one d electron or a mixed valence are.", "Excitations within a partly filled d shell can absorb light far below this gap.", "Coordinates of k are in the reciprocal axes of the conventional cell.", "The remaining notes are on the crystal's structure and ground state.", "r²SCAN binds monovalent Cu in oxides too weakly against divalent Cu and the metal, by about 0.1 eV for each Cu atom in our test against measurement. So it makes Cu₂O unstable against CuO and Cu, though the real one is stable.", "r²SCAN+U can choose the wrong magnetic order, or give one to a crystal that really has none."], "structure": {"cell": {"a": 22.833, "b": 5.439, "c": 5.383}, "sites": [["Sr", "8c", 0.1513, 0.0095, 0], ["Y", "4a", 0, 0, 0.0012], ["Cu", "8c", 0.0715, 0.5001, 0.0016], ["Co", "4b", 0.25, 0.5611, 0.9619], ["O", "4b", 0.25, 0.6142, 0.6071], ["O", "8c", 0.062, 0.2478, 0.2495], ["O", "8c", 0.0646, 0.7488, 0.2529], ["O", "8c", 0.1745, 0.0332, 0.5157]], "relaxed_in": "r²SCAN+U (U = 2.3 eV on Co)", "starting_structure": "a calculated one from the Materials Project"}, "values": {"band_gap_eV": 2.82, "gap_type": "indirect", "valence_top_at": "near k = (0.03, 0.52, 0.01)", "conduction_bottom_at": "zone-boundary point k = (0, 0.5, 0.5)", "least_direct_gap_eV": 2.94, "least_direct_gap_at": "zone-boundary point k = (0, 0.5, 0.5)", "sizes_of_the_largest_moments_within_atomic_spheres_μB": {"Co": 2.84, "Cu": 0.68, "O": 0.23}}, "ground_state": {"method": "r²SCAN+U", "program": "dft", "energy_above_hull_meV_per_atom": 9, "band_gap_eV": 0.5, "magnetic_order": "antiferromagnetic"}, "notes_on_the_results": {"notes": ["The remaining notes are on the crystal's structure and ground state.", "One compound that might be among its lowest competing phases, Cu₃Co₂₁O₃₂ (from the Materials Project, space group R3m, with 56 atoms in its primitive cell), went uncalculated, so the energy above the hull may be too low."]}, "run_times": {"this_property": ["HSE06 single point with band energies (26 atoms, 25 k-points, bands at 4 k-points, spin-polarised): 9.9 min on 16 vCPUs (AMD EPYC)."]}}